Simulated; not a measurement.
{"film": "amorphous In–Zn oxide (In:Zn = 1:5)", "defect": "an oxygen vacancy", "method": "Plane-wave PAW DFT in VASP 6.6.1, with the potentials In_d, Ga_d_GW, Zn, O and H, at 450 eV, in a periodic amorphous cell of about 72 metal atoms, made self-consistent at the one k-point (¼, ¼, ¼). Each run begins with a rough one in PBEsol, which in a charged cell gives a BRMIX warning, as it starts from neutral atoms. Every run is a single point at a structure that r²SCAN relaxed in our DFT code, in a cell that a learned potential had quenched. A defect's structure is a minimum from a search about one site. It needn't be the lowest there, nor its charge the stable one. The cell has one defect for about 100 O, and a uniform background cancels any charge. Its O are matched to the perfect film's by the least movement, which also names any vacant site, and a distance from the defect is from the nearest of that site and its H. r²SCAN and LAK are meta-GGAs, and HSE06 is a screened hybrid. A shift is a core electron's binding energy, as XPS sees it, less its element's mean in the perfect cell. An initial-state shift has no hole, and is that of the depth of r²SCAN's 1s level, for the metals too. A shift with the hole comes from the cost in total energy of taking an electron from one atom's O 1s, In 3d, Ga 2p or Zn 2p shell and out of the cell, while the valence electrons relax, without spin, and the atoms and the other core electrons are held. That cost less the 1s level's depth is set against its mean over eight O, or two atoms of that metal, drawn at random from the perfect cell, and the difference is added to the initial-state shift. A defect's cell is aligned with the perfect one on the levels of the half of the atoms that lie furthest from the defect. The atoms described are any hydroxyl's O, the nearest metal to any H on metal and, where electrons are trapped, the nearby metal or pair of metals whose spheres gain most s electrons in r²SCAN. Beside an H, those must also match the metals that hold the electrons in our DFT code. If that leaves no O or no metal, the most changed one is added, which is that within 4 Å whose 1s level the defect moves most, up or down. In, Ga and Zn count as bonded to O within 2.65, 2.35 and 2.5 Å, and to H within 2.45, 2.2 and 2.25, and H to O within 1.3.", "film's_making": "The film is modelled by 6 cubic, periodic and stoichiometric cells of 150 atoms, with no surface and no hydrogen of their own. A learned potential cooled each from a melt, at 30 K/ps from 1,900 to 700 K, at no pressure. Most compositions were cooled more slowly, but those like this one then tend to crystallise. 2 more of this film's cells were dropped for beginning to crystallise. r²SCAN relaxed the cells to zero pressure, though a cube keeps a shear stress of about 1 GPa, and aged them: it put a vacancy (neutral, and +2) or a proton at each O, or a hydride beside each metal atom, relaxed, undid that and relaxed again, and kept any form that was over 0.04 eV lower with no O–O or metal–metal bond. A wider search can still find lower ones. A sputtered or ALD film isn't made so, and its structure may differ.", "known_errors": "An initial-state shift can have the wrong sign beside a defect: in our first 450 or so defects, r²SCAN's hole added 0.4 to 1.0 eV at a hydroxyl, and took 0.3 to 1.0 eV from a metal with trapped electrons, 0.2 ± 0.1 from a hydride's metal and 0.1 ± 0.2 from an O beside a vacancy. Beside a charged defect that was alone, with no free carriers, the shifts would be roughly 0.2 eV higher for each positive charge and lower for each negative one, which can be 100% of them, and that isn't added. The few drawn atoms leave the zero of the shifts with a hole unsure by about 0.04 eV, or 8% of a shift of 0.5 eV. In five defects' cells, a cutoff of 600 eV or four k-points moved r²SCAN's shifts by at most 0.01 eV, or 2% of their mean size. Between gases, such shifts were within about 5% of those of PySCF with all electrons, though each metal had only two or three gases. No larger cell was tried, and no second code has repeated a film.", "lab_check": "Against hydroxyls' measured O 1s shifts in eight crystalline hydroxides and oxyhydroxides, r²SCAN's were 14% (0.16 eV) off on average, mostly too small, which passes our bar of 25%. LAK's and HSE06's were 12% off. In amorphous InGaZnO₄, ZnGa₂O₄ and ZnAl₂O₄, seven separations of O 1s from a metal's line, less the same in that metal's own oxide, were 92% (0.23 eV) off in r²SCAN, which misses that bar, though the sources themselves scatter by 0.1 to 0.3 eV. The shifts of metal–metal bonds in GaSe and InSe had the right sign and were 33% too small, but are too few for a test. No shift at a vacancy or a hydride was checked.", "series": "XPS shifts: oxygen vacancies in amorphous In–Zn oxide (In:Zn = 1:5)", "cell": {"name": "cell 3, site 145", "atoms_with_no_defect": "In12 Zn60 O78", "side_Å": 12.24, "film's_density_g/cm³": 5.92}, "charge": "0", "metals_about_the_vacant_site_in_the_perfect_film": "InZn3", "atoms_within_4_Å_of_the_defect_or_described_below,_by_their_numbers_in_this_cell,_xyz_in_Å": "the vacant site: 0.00 0.00 0.00; Zn 66: 1.07 -1.04 0.32; Zn 53: 0.46 0.81 1.78; Zn 68: -1.58 -1.76 0.23; In 10: 0.01 1.03 -2.31; O 84: -0.08 -2.91 -0.19; O 144: 2.54 -1.28 -0.91; O 75: 0.96 2.71 0.95; O 146: 0.16 -1.16 -2.91; Zn 60: -2.82 1.21 -0.70; O 111: -1.43 -1.81 2.20; O 106: -2.07 0.84 -2.38; O 125: -1.03 1.37 2.83; O 104: 2.08 -2.33 1.55; Zn 50: 2.81 1.81 0.99; Zn 32: -2.32 -0.07 2.63; O 96: -3.36 0.44 1.09; O 79: -0.14 3.09 -1.88; Zn 61: 2.15 -0.98 -2.76; O 117: -3.04 -1.75 -0.99; Zn 69: -0.14 -2.93 -2.16; O 108: 1.86 0.14 3.19; Zn 34: 0.40 -2.82 2.40; O 90: 2.04 1.04 -3.02; In 6: -0.72 3.88 -0.01", "about_this_form": ["In r²SCAN this form's highest filled level lies 0.3 to 0.7 eV under the conduction edge. "], "atoms": [{"line": "O 1s of atom 84", "is": "the most changed O within 4 Å", "neighbours_(and_how_many_O_each_metal_has)": "Zn at 1.94 Å (3 O), Zn at 1.98 Å (4 O), Zn at 2.05 Å (4 O), Zn at 2.25 Å (3 O)", "from_the_defect_Å": 2.91, "in_the_perfect_film": "Zn at 1.97 Å (4 O), Zn at 1.99 Å (4 O), Zn at 2.01 Å (4 O), Zn at 2.03 Å (4 O)", "moved_from_there_Å": 0.1, "initial-state_shift_in_r²SCAN_eV": -0.11, "of_which_the_change_from_the_perfect_film_eV": 0.19, "shift_with_the_hole_eV": {"r²SCAN": -0.36, "LAK": -0.39, "HSE06": -0.38}}, {"line": "Zn 2p of atom 66", "is": "a metal with a share of the trapped electrons", "neighbours": "O at 1.93, 2.05 and 2.25 Å; nearest metal Zn at 2.44 Å", "from_the_defect_Å": 1.53, "in_the_perfect_film": "O at 1.91, 1.93, 2.03 and 2.04 Å; nearest metal Zn at 2.70 Å", "moved_from_there_Å": 0.57, "s_electrons_gained_in_r²SCAN": 0.09, "initial-state_shift_in_r²SCAN_eV": 0.87, "of_which_the_change_from_the_perfect_film_eV": 0.99, "shift_with_the_hole_eV": {"r²SCAN": -0.03, "LAK": -0.07, "HSE06": -0.11}}, {"line": "Zn 2p of atom 53", "is": "a metal with a share of the trapped electrons", "neighbours": "O at 1.90, 2.10 and 2.14 Å; nearest metal Zn at 2.44 Å", "from_the_defect_Å": 2.01, "in_the_perfect_film": "O at 1.91, 2.02, 2.05 and 2.08 Å; nearest metal Zn at 2.70 Å", "moved_from_there_Å": 0.11, "s_electrons_gained_in_r²SCAN": 0.07, "initial-state_shift_in_r²SCAN_eV": 0.73, "of_which_the_change_from_the_perfect_film_eV": 0.58, "shift_with_the_hole_eV": {"r²SCAN": -0.03, "LAK": -0.06, "HSE06": -0.08}}], "other_atoms_within_4_Å": {"columns": "the atom (and its neighbours), its distance from the defect in Å, its initial-state shift in r²SCAN, and the change in that from the perfect film, in eV", "rows": ["Zn 68 (3 O, was 4 O) 2.37 0.71 0.57", "In 10 (5 O, was 6 O) 2.53 0.12 0.23", "O 144 (Zn4) 2.99 -0.22 -0.15", "O 75 (InZn4) 3.03 0.33 0.01", "O 146 (InZn3) 3.13 0.23 0.14", "Zn 60 (4 O) 3.15 0.10 0.06", "O 111 (InZn3) 3.19 0.54 0.07", "O 106 (In2Zn2) 3.26 -0.07 0.17", "O 125 (Zn4) 3.31 -0.31 0.08", "O 104 (Zn4) 3.49 -0.56 0.07", "Zn 50 (4 O) 3.49 0.30 0.00", "Zn 32 (4 O) 3.51 -0.12 0.05", "O 96 (Zn4) 3.56 0.10 0.07", "O 79 (In2Zn) 3.62 -0.15 0.14", "Zn 61 (4 O) 3.64 -0.33 -0.10", "O 117 (InZn3) 3.64 -0.01 0.11", "Zn 69 (4 O) 3.65 -0.34 -0.04", "O 108 (Zn4) 3.70 -0.31 -0.09", "Zn 34 (4 O) 3.73 -0.07 0.09", "O 90 (In2Zn2) 3.79 0.25 0.10", "In 6 (5 O) 3.95 0.55 0.04"]}, "initial-state_shifts_in_r²SCAN_of_the_cell's_77_O": {"mean_change_from_the_perfect_film_of_the_13_within_4_Å_eV": 0.07, "greatest_eV": {"here": 0.71, "at_the_same_sites_in_the_perfect_film": 0.75}, "number_over_+0.8_eV": {"here": 0, "at_the_same_sites_in_the_perfect_film": 0}}, "mean_seconds_for_one_hole_on_16_vCPUs,_with_the_last_two_starting_from_r²SCAN's_orbitals": {"the start in PBEsol": 160, "r²SCAN": 254, "LAK": 461, "HSE06": 1958}, "run_times": ["r²SCAN ground state, with core levels and field gradients, in VASP, 2 runs (149 to 150 atoms): 383 to 390 s each on 16 vCPUs (AMD EPYC).", "single points with a core hole in r²SCAN, then LAK, then HSE06, in VASP, 3 runs (149 atoms): 2,312 to 3,531 s each on 16 vCPUs (AMD EPYC, Intel Xeon).", "LAK ground state, with core levels and field gradients, in VASP (149 atoms): 495 s on 16 vCPUs (AMD EPYC).", "HSE06 ground state, with core levels and field gradients, in VASP (149 atoms): 2,000 s on 16 vCPUs (AMD EPYC)."]}